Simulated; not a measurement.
{"formula": "Ba2Ir3O9", "space_group": "I23", "property": "vacancy", "of": {"defect": "O vacancy", "site": ["O", "12d", 0.3594, 0, 0], "charge": 0}, "method": {"name": "r²SCAN supercell, relaxed in a fixed cell", "program": "dft", "known_error": "In 25 pure metals the vacancy's energy was 0.3 eV from the measured one on average and up to 1.1 eV off, and O's in twelve oxides 0.8 eV and up to 1.9; no alloy or metallic compound was checked, and of magnetic compounds only two oxides, whose O vacancies were 0.3 and 0.9 eV too high."}, "notes": ["It is in an antiferromagnetic supercell of 56 atoms that repeats every 8.2 Å.", "In the compound the chemical potential of O is at most its element's, and wherever it is lower, the vacancy costs less by as much.", "An element's sites are numbered in the order in which the structure lists them.", "The values leave out spin–orbit coupling.", "The remaining notes are on the crystal's structure and ground state.", "Without a U, r²SCAN can turn an insulating oxide or halide with moments into a metal.", "The magnetic orders were compared without spin–orbit coupling, which is strong on Ir, and can change which is lowest.", "r²SCAN can give a metal moments that are too large, or that the real one lacks, and can choose the wrong order."], "caution": "Some of these results are doubtful; see the notes after them.", "structure": {"cell": {"a": 9.455}, "sites": [["Ba", "8c", 0.1893, 0.1893, 0.1893], ["Ir", "12e", 0.3435, 0.5, 0], ["O", "12d", 0.3594, 0, 0], ["O", "24f", 0.0154, 0.3433, 0.7053]], "relaxed_in": "r²SCAN", "starting_structure": "a calculated one from the Materials Project"}, "values": {"formation_energy_with_its_atom_put_in_its_element_eV": 2.95, "the_same_with_no_atom_moved_eV": 3.39, "element_as": "O₂ molecules", "change_of_net_moment_muB": 0.0}, "ground_state": {"method": "r²SCAN", "program": "dft", "energy_above_hull_meV_per_atom": 0, "magnetic_order": "antiferromagnetic"}, "notes_on_the_results": {"notes": ["Those differ slightly, which adds to the error of any difference between the runs, and can by itself fail a check.", "Of the sites that DFT relaxed, the cheapest is O1.", "Relaxing moves the nearest atoms: 2 Ir by 0.09 Å inwards.", "A learned potential (PET-OMat) gave DFT its first guesses, and found no other low minimum by pushing the atoms around this vacancy. Also relaxed: another O1, 0.03 eV higher (its largest move is Ba's 0.12 Å); a third O1, 0.03 eV higher (its largest move is Ba's 0.13 Å); a fourth O1, 0.03 eV higher (its largest move is O's 0.13 Å); O2, 0.58 eV higher; another O2, 0.60 eV higher; a third O2, 0.63 eV higher; a fourth O2, 0.65 eV higher; a further O2, 0.66 eV higher; a further O2, 0.68 eV higher. Part of that comparison is only on the relaxation's coarser k-points.", "The remaining notes are on the crystal's structure and ground state.", "In its magnetic order, a distortion shifts atoms by up to 0.02 Å, which is averaged out in the structure that is given.", "Spin–orbit coupling takes the ground state's density of states at the Fermi level from 0.33 to 0.49 per eV per atom.", "Spin–orbit coupling takes the ground state's largest spin moment from 0.42 to 0.13 μB."]}, "run_times": {"this_property": ["The learned potential PET-OMat, relaxations of a supercell with a vacancy (55 atoms, 10 defect positions): 74 s on 16 vCPUs (AMD EPYC).", "r²SCAN relaxation in a fixed cell, 11 runs (18 k-points, spin-polarised): from 81 s (55 atoms, 6 steps) to 5.9 min (55 atoms, 13 steps) on 16 vCPUs (AMD EPYC), summing to 37 min.", "r²SCAN single point, 21 runs (spin-polarised): from 35 s (56 atoms, 18 k-points) to 9.9 min (55 atoms, 180 k-points) on 16 vCPUs (AMD EPYC), summing to 62 min.", "r²SCAN single point (55 atoms, 18 k-points, spin-polarised): 23 min on 16 vCPUs (AMD EPYC).", "Together these used 33 vCPU-hours.", "Its runs, timed or not, include those on the perfect crystal, but not any shared ones behind its element's energy."]}}